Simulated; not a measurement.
{"molecule": "SiClBr2I", "what": "The cross section and rate for the ionisation of dibromochloroiodosilane by electrons, with its polarisability, in the gas", "formula": "Br2ClISi", "about": "Each species is calculated as one molecule in vacuum, in its lowest form found. Molecules are chosen to fill series, and some have never been made.", "series": ["The ions of SiBr2IX, in the gas", "The ions of SiClIX2, in the gas", "The ions of SiClBr2X, in the gas", "The ions of SiClBrₙI, in the gas"], "method": {"structure": "The lowest form found of the neutral, a singlet, from starts that the learned potential OrbMol-v2 proposed. It was relaxed in ωB97X-D3(BJ), in PySCF.", "cross_section": "The binary-encounter-Bethe (BEB) model of Kim and Rudd (Phys. Rev. A 50, 3954), a formula with no fitted constant, on the binding and kinetic energies of Hartree–Fock orbitals from PySCF 2.15.1. Those are in def2-TZVP. The level with the largest share (92%) of the orbital that ωB97X-D3(BJ)'s ion lacks is moved to ωB97M-V's vertical ionisation energy, as is any that lies above that, and the others keep Hartree–Fock's energies, which are often too deep. The rates depend strongly on those levels, so they're rougher than the peak. It's the total over all the ions that a collision gives, but leaves out excitation followed by autoionisation. Orbitals of like energies are listed together. Atoms beyond Ne have that basis uncontracted, and SBKJC core potentials, after Huo and Kim (Chem. Phys. Lett. 319, 576). Ionisation from those cores is left out.", "on_G₀W₀'s_levels": "The same sum, on ωB97X-D3(BJ)'s orbitals in that basis, with their binding energies from PySCF's G₀W₀ (density-fitted, by analytic continuation), and with no level moved. Each estimates a band of the photoelectron spectrum, without spin–orbit coupling, though beyond about 20 eV a real band often breaks up into satellites. Levels that DFT puts deeper than 40 eV only keep DFT's energies, and are marked so. A level's make-up is Löwdin's, in the free atoms' orbitals.", "dipole_and_polarisability": "ωB97M-V without its VV10 term, in PySCF, with all electrons in x2c-TZVPPall and diffuse functions. The polarisability is the electronic part alone, from the dipole in small static fields."}, "checks_against_measurements": ["On 13 measured peak cross sections of main-group molecules (etchants, CO2 and halides of Si, Ga, Ge and Sn), BEB on Hartree–Fock's levels is off by a mean of 1.54 Å² (20.6%), and it misses the limits that were set beforehand (20% in values, 50% in their differences, and 85% of those with the right sign). Its mean signed error is -9.8%, and its largest is 3.71 Å². Its differences between related molecules are 38% off, and 10 of the 11 that are clearly not zero have the right sign. On those 13, BEB on G₀W₀'s levels is off by 22.7%, and misses the limits too. On 7 more (alcohols, oxides of nitrogen and C2H2), which are too few to judge, the two are off by 12.5% and 20.6%, or 16.1% and 19.5% with a rough value for SiMe4.", "The rates, and the cross sections away from the peak, aren't checked.", "On 240 measured photoelectron bands up to 20 eV, of 50 small closed-shell molecules with no metal (matched in order), G₀W₀ is off by a mean of 0.24 eV (1.6%) and at most 1.0 eV, which passes the limit of 3% that was set beforehand. On 58 measured first bands of closed shells, many with heavy atoms, G₀W₀ is off by a mean of 0.15 eV (1.3%) and at most 0.5 eV, which passes the limit of 3% that was set beforehand. Radicals' aren't checked.", "On 16 measured polarisabilities (of hydrides, halides, three metallocenes and OsO4), ωB97M-V is off by a mean of 0.31 Å³ (3.6%), which passes the limit of 6% that was set beforehand, as do its trends. It had no case like this one, so this counts as unchecked."], "vertical_ionisation_energy_eV": {"ωB97M-V": 9.97, "PBE0-D3(BJ)": 9.75, "r²SCAN-D4": 9.59, "B2GP-PLYP-D3(BJ)": 9.95, "CCSD(T)": 10.03}, "Hartree–Fock_orbitals_[binding_eV,kinetic_eV,electrons]": [[10.7, 14.8, 4, "moved to the ionisation energy"], [11.7, 19.5, 2], [11.9, 17.9, 2], [12.2, 18.3, 2], [12.4, 19.0, 2], [13.2, 19.1, 2], [13.3, 21.2, 2], [14.8, 16.8, 2], [15.1, 17.7, 2], [15.5, 19.5, 2], [18.8, 15.5, 2], [25.3, 10.2, 2], [29.0, 13.2, 4], [31.0, 12.9, 2]], "BEB_cross_section_Å²": {"10 eV": 0.0102, "12 eV": 0.853, "15 eV": 3.51, "20 eV": 8.27, "30 eV": 13.9, "50 eV": 17.8, "70 eV": 18.0, "100 eV": 16.8, "200 eV": 12.6, "500 eV": 7.01, "1000 eV": 4.16}, "its_peak": {"eV": 62, "Å²": 18.1}, "BEB_rate_coefficient_for_Maxwellian_electrons_m³_per_s": {"kT = 2 eV": {"value": 5.5e-16, "with_the_methods'_highest_and_lowest_ionisation_energies": [5.4e-16, 6.5e-16]}, "kT = 3 eV": {"value": 4.5e-15, "with_the_methods'_highest_and_lowest_ionisation_energies": [4.5e-15, 5e-15]}, "kT = 5 eV": {"value": 2.9e-14, "with_the_methods'_highest_and_lowest_ionisation_energies": [2.9e-14, 3.1e-14]}, "kT = 10 eV": {"value": 1.4e-13, "with_the_methods'_highest_and_lowest_ionisation_energies": [1.4e-13, 1.5e-13]}}, "on_G₀W₀'s_levels": {"G₀W₀_levels_[binding_eV,kinetic_eV,electrons,make-up]": [[10.3, 15.5, 4, "78% I 5p"], [11.1, 20.0, 2, "89% Br 4p"], [11.4, 18.2, 4, "66% Br 4p, 24% I 5p"], [11.7, 19.3, 2, "72% Br 4p"], [12.5, 20.4, 4, "52% Cl 3p, 38% Br 4p"], [13.9, 15.9, 2, "29% Cl 3p, 23% I 5p"], [14.2, 17.3, 2, "50% Br 4p, 21% Cl 3p"], [14.5, 19.5, 2, "44% Cl 3p, 28% Br 4p"], [17.4, 15.3, 2, "25% Si 3s, 24% Br 4p"], [21.9, 10.4, 2, "78% I 5s"], [24.9, 13.7, 4, "74% Br 4s"], [26.3, 12.3, 2, "57% Cl 3s"]], "BEB_cross_section_Å²": {"12 eV": 0.898, "15 eV": 4.08, "20 eV": 9.24, "30 eV": 15.5, "50 eV": 19.5, "70 eV": 19.6, "100 eV": 18.2, "200 eV": 13.5, "500 eV": 7.49, "1000 eV": 4.43}, "its_peak": {"eV": 60, "Å²": 19.8}, "BEB_rate_coefficient_for_Maxwellian_electrons_m³_per_s": {"kT = 2 eV": 5.9e-16, "kT = 3 eV": 5e-15, "kT = 5 eV": 3.2e-14, "kT = 10 eV": 1.6e-13}, "agreement": "Its first level, at 10.27 eV, is 1% above ωB97M-V's vertical ionisation energy without its spin–orbit shift. Its peak is 9% above that on Hartree–Fock's levels, and its rate at kT = 3 eV is 11% above theirs."}, "in_ωB97M-V": {"dipole_moment_D": 0.37, "mean_polarisability_Å³": 16.9}, "atoms_in_ωB97X-D3(BJ)_Å": "Si 0.000 0.000 0.000; Cl 0.509 -1.957 0.111; Br 0.119 0.646 -2.083; Br 1.405 1.167 1.198; I -2.222 0.304 0.822", "run_times": ["ωB97X-D3(BJ) relaxations of a neutral species, with its vibrations, and its single points in four functionals and with spin–orbit coupling, and its ions at that structure, its Hartree–Fock orbitals and its dipole in small fields, in PySCF (5 atoms): 438 s on 8 vCPUs (Intel Xeon).", "ωB97X-D3(BJ) single points of a neutral and its cation, with the neutral's Hartree–Fock orbitals and G0W0 levels, in PySCF (5 atoms): 143 s on 4 vCPUs (Intel Xeon)."]}